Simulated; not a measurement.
{"formula": "Ta", "space_group": "Im-3m", "property": "relaxed structure and ground state", "method": {"name": "PBEsol", "program": "dft", "in_general": "The crystal is relaxed with density functional theory in a plane-wave PAW code, using PBEsol, a GGA functional, with spin. DFT starts from a learned potential's guess (PET-MAD or PET-OMat) where that lies near the starting structure, and from the starting structure too where the guess goes far. A few collinear magnetic orders are tried wherever a moment survives, and the relaxation keeps the starting symmetry unless such an order lowers it. All this is at 0 K, for perfectly ordered crystals, without zero-point energy, spin–orbit coupling, a Hubbard U or long-range dispersion forces."}, "values": {"volume_Å3_per_atom": 17.68, "density_g_per_cm3": 17.0, "formation_energy_eV_per_atom": 0.0, "band_gap_eV": 0.0, "magnetic_order": "none"}, "structure": {"cell": {"a": 3.282}, "sites": [["Ta", "2a", 0, 0, 0]], "relaxed_in": "PBEsol", "starting_structure": "a measured one from the Crystallography Open Database", "before_relaxation": {"space_group": "Im-3m", "cell": {"a": 3.303}, "sites": [["Ta", "2a", 0, 0, 0]]}}, "measured": ["Measured at an unlisted temperature: a = 3.303 Å (Mueller, Scripta Metallurgica, 1977; COD 1541266). The relaxed volume is 1.9% smaller."], "notes_on_the_results": {"notes": ["Relaxed Ta: space group Im-3m, 1 atom in the primitive cell, 17.68 Å³ per atom, 17.00 g/cm³", "Neighbours: Ta has 14 Ta (8 at 2.84 and 6 at 3.28 Å).", "Formation energy: 0.000 eV per atom, from bcc Ta (space group Im-3m).", "Magnetism: no moments. No lower state came from starting with parallel or opposed spins.", "Band gap (PBEsol): none, so it is a metal. The density of states at the Fermi level, averaged over about 0.1 eV, is 1.27 per eV per atom."]}, "run_times": {"this_calculation": ["PBEsol single point, 7 runs: from 1 s (1 atom, 8×8×8 k-mesh, spin-polarised) to 3 s (2 atoms, 2,048 k-points, spin-polarised, light settings) on 4 vCPUs (AMD EPYC), summing to 9 s.", "PBEsol relaxation, 2 runs (1 atom): 2 s (17×17×17 k-mesh, 5 steps) and 3 s (23×23×23 k-mesh, 4 steps) on 4 vCPUs (AMD EPYC).", "PBEsol single point with band energies (1 atom, 14×14×14 k-mesh, bands at 376 k-points): 2 s on 4 vCPUs (AMD EPYC).", "Together these used 64 vCPU-seconds."]}}